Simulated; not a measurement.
{"formula": "CdPa2O6", "space_group": "Immm", "property": "refractive index and optical absorption", "method": {"name": "r²SCAN by independent particles, moved to HSE06's gap, without excitons, local fields, phonons or spin–orbit coupling", "program": "dft", "known_error": "In our tests on 54 crystals with direct gaps over 1.2 eV, it missed the refractive index measured below the gap by 3% on average, while Abbe numbers were about a quarter too high, and absorption near the edge was often only half the measured."}, "notes": ["If p, d or f levels of Pa form a band edge, spin–orbit coupling mixes them, which can brighten a weak or forbidden transition, though not one that parity forbids. r²SCAN misplaces the f levels of Pa, so the transitions from or to them are unreliable.", "The onsets share the error of HSE06's gap. In our three tests on gaps that end in an empty f level, HSE06 without spin–orbit coupling lay 0 to 1.1 eV above the measured optical gap.", "The remaining notes are on the crystal's structure and ground state.", "Few compounds of Pa have been made, so a missing competing phase is likelier than usual.", "Where empty 5f levels set the gap, that in r²SCAN can be far narrower than a hybrid functional's, and we haven't tested it against measurement."], "caution": "Some of these results are doubtful; see the notes after them.", "values": {"refractive_index_at_long_wavelengths": 2.23, "electronic_permittivity": 4.96, "refractive_index_at_589_nm": 2.29, "refractive_index_at_589_nm_by_polarisation": {"along a": 2.27, "along b": 2.27, "along c": 2.33}, "birefringence_at_long_wavelengths": 0.052, "birefringence_at_589_nm": 0.058, "abbe_number": 26, "onset_of_direct_absorption_at_1_per_μm_eV": 4.58, "onset_above_band_gap_eV": 0.33, "onset_of_direct_absorption_at_10_per_μm_eV": 4.84, "direct_absorption_at_589_nm_per_μm": 0, "efficiency_of_an_ideal_solar_cell_0.5_μm_thick_by_direct_absorption_percent": 0.0}, "structure": {"cell": {"a": 3.841, "b": 5.385, "c": 11.281}, "sites": [["Cd", "2a", 0, 0, 0], ["Pa", "4i", 0, 0, 0.3365], ["O", "4h", 0, 0.233, 0.5], ["O", "8l", 0, 0.2604, 0.1745]], "relaxed_in": "r²SCAN", "starting_structure": "a guess, made by putting other elements into another crystal's structure, and relaxing or resizing it with learned potentials"}, "ground_state": {"method": "r²SCAN", "program": "dft", "energy_above_hull_meV_per_atom": 0, "magnetic_order": "none"}, "notes_on_the_results": {"notes": ["Every transition is moved up by 1.24 eV, which makes the least direct gap 4.25 eV, as in HSE06. That is also its band gap.", "The transition across r²SCAN's least direct gap, at Γ, is forbidden or nearly so: its Kane energy 2|p|²/m is under 0.01 eV. The first transition at that point whose mean Kane energy is 1 eV or more lies 2.19 eV higher.", "Direct absorption that is under 1 per μm, but can still matter in a thick piece, begins at the least direct gap of 4.25 eV.", "The polarisations' onsets lie close together: their spread, from where one reaches 1 per μm to where all do, is 0.06 eV.", "Up to 11 eV, the mean ε₂, smoothed by 0.1 eV, has peaks of 6.7 at 5.5 eV, 4.5 at 7.2 eV and 4.6 at 9.6 eV.", "Spin–orbit coupling, which is left out, narrows the least direct gap by 0.06 eV, and may move the onsets by as much."]}, "run_times": {"this_property": ["HSE06 single point with band energies (9 atoms, 48 k-points, bands at 6 k-points): 43 s on 16 vCPUs (Intel Xeon).", "r²SCAN single point with independent-particle optics (9 atoms, 144 k-points, 92 bands, k·p interpolation between the k-points): 43 s on 4 vCPUs (AMD EPYC).", "r²SCAN single point with independent-particle optics (9 atoms, 144 k-points, 1 k-point for the optics, 39 empty bands): 11 s on 4 vCPUs (AMD EPYC).", "Together these used 15 vCPU-minutes."]}}